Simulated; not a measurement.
{"step": "SiBr3CH3* → SiBr3* + CH3*", "face": "tetragonal WSi₂(112)", "about": "Part of a network of reactions for the thermal atomic layer deposition of WSi2 on itself. The slab was cut from the crystal at rev-vdW-DF2's lattice (a = 3.226, c = 7.858 Å), and is 8.4 Å thick, with its lowest 57% of atoms held and Si outermost. In rev-vdW-DF2 it had the lowest surface energy of 19 endings of 9 low-index faces that aren't polar, each in its smallest cell, at chemical potentials midway between those of the film's equilibria with its two neighbouring solids. In rev-vdW-DF2's tests of this slab with Cl, CO and an adatom, a finer k-mesh than the energies' moved an energy of adsorption by up to 0.005 eV (0.3%), a wider cell (where the site was the same) by 0.04 eV (2.4%), and more held layers by 0.09 eV (5.5%), where the percentages are of those energies' mean size. Its outer atoms shift off their symmetric places, in patterns that lie within 0.02 eV a cell of one another. The film is taken to be this form of the crystal, though it may grow in another, or be amorphous.", "method": "Plane-wave PAW DFT in our DFT code. rev-vdW-DF2 made the structures and vibrations, from starts that learned potentials proposed, and r²SCAN+rVV10, optB88-vdW and RPBE are single points on those structures. optB88-vdW is close kin to rev-vdW-DF2, so their agreement shows little, and RPBE has no dispersion, so it binds large fragments too weakly. A star marks what is adsorbed. Each fragment is alone in its cell on a clean face, where a film that grows is crowded and rough. Energies are electronic, with no zero-point energy unless they say so. The slab is W24Si60, with its lowest 48 atoms held, in a cell of 1.24 nm² by 27.5 Å, with a dipole correction. Its k-mesh is 2×2 shifted for structures and 3×3 for energies, which are extrapolated from a Gaussian smearing of 0.2 eV. Each energy had a search for lower electronic states. rev-vdW-DF2's also tested for a magnet, and the other methods have spin only where it found one. Wavenumbers are with the slab held still, so by the reduced mass the stretch of a bond to one of its atoms is too low, by up to about half where that atom is much the lighter. Reactants and products are each at their lowest found, and apart, from runs that aren't among those timed here. For a metal complex that any cycle doses, a whole silane, H2, O2, O3 and N2O, that is only among the forms in which it lands from the gas. Free molecules and solids were relaxed in rev-vdW-DF2 too, in cells and meshes of their own, and each method has one cutoff for them and the slab. Atoms count as bonded within 1.22 times the sum of their covalent radii plus 0.1 Å, and hollows of different stacking aren't told apart.", "search": "The learned potential PET-MAD began 36 scans and 80 guesses with the bonds half made, and refined the lowest, which it also tried at 24 other places. Another learned potential climbed from 32 copies of the lowest tops. DFT tried 4 of the lowest paths, and a lower one may exist. Moves between sites and conformers are taken to be faster than the step. One calculator jumped between all these structures, which is the likely cause of any warning on its trajectory's energy.", "known_errors": ["Against 15 barriers of small molecules on Ru, Rh, Ir and NiAl, derived from measurements (three are those of functionals that match molecular beams, one of them RPBE), the mean absolute error was 0.41 eV (46% of the mean size) in rev-vdW-DF2, 0.50 (55%) in r²SCAN+rVV10, 0.35 (39%) in optB88-vdW and 0.16 (18%) in RPBE. On average rev-vdW-DF2 put the 7 from the gas 0.56 eV (77%) too low, the 5 splittings on the surface 0.29 eV (31%) too low and the 3 recombinations 0.28 eV (22%) too high. In rev-vdW-DF2, 29 differences between them of over 0.2 eV (0.87 on average) were 58% off, and 86% had the right sign. So rev-vdW-DF2 missed our pass mark (0.2 eV and 25%, with differences under 50% off and 85% right in sign). RPBE met it. Trends between faces are barely tested. No measured case had a halogen, a precursor or a large ligand, or was on Mo or a silicide.", "A random 162 steps were searched again on PET-MAD alone, about three times as hard and from another seed. In rev-vdW-DF2 its top was over 0.1 eV lower (about 14% of a typical barrier) in 24, and that much higher in 11. Only 10 of the lower ones were converged saddles that lead to the products, and those were at most 0.5 eV lower.", "As a test of the program alone, VASP made r²SCAN+rVV10 single points on the same structures for 1099 steps of smaller fragments without spin. Its barriers differed from our DFT code's by a mean 0.004 eV (0.6% of their mean size), and by at most 0.03."], "outcome": "The top is a saddle that was converged on DFT's forces, with a negative curvature along its mode. DFT relaxations from its two sides gave the structures before and after it. Those could stop at 0.05 eV/Å, so either may be a shelf and no true minimum.", "top_above_the_reactants_eV": {"rev-vdW-DF2": 1.46, "r²SCAN+rVV10": 1.7, "optB88-vdW": 1.5, "RPBE": 1.59, "range": "0.24 eV, 15% of their mean size (0.24 eV without RPBE)"}, "top_above_the_free_molecule_eV": {"rev-vdW-DF2": 0.94, "r²SCAN+rVV10": 1.16, "optB88-vdW": 0.86, "RPBE": 1.85, "range": "0.99 eV, 82% of their mean size (0.30 eV without RPBE)", "signs": "agree"}, "reaction_energy_eV": {"rev-vdW-DF2": -1.28, "r²SCAN+rVV10": -1.41, "optB88-vdW": -1.27, "RPBE": -1.19, "range": "0.22 eV, 17% of their mean size (0.14 eV without RPBE)", "signs": "agree"}, "rates": {"about": "By transition-state theory, at kT/h over the highest in free energy of the top and the two sides, with no tunnelling, diffusion or count of equivalent paths. Where two fragments meet, a constant is per site, and is to be multiplied by both coverages. The adsorbate's atoms vibrate harmonically on a rigid slab, with imaginary modes and those under 50 cm⁻¹ raised to that, which understates the entropy of what is loosely bound.", "°C": [200, 300, 400], "forward": {"rev-vdW-DF2_zero_point_change_to_the_top_eV": -0.06, "rev-vdW-DF2_prefactor_over_the_top_at_300_°C_per_s": "1.1e+13", "log10_rate_constant_per_s": {"rev-vdW-DF2": [-1.9, 0.8, 2.7], "r²SCAN+rVV10": [-4.5, -1.4, 0.8], "optB88-vdW": [-2.3, 0.4, 2.4], "RPBE": [-3.3, -0.4, 1.7], "range": [2.6, 2.2, 1.9], "range_without_RPBE": [2.6, 2.2, 1.9]}}, "backward": {"rev-vdW-DF2_zero_point_change_to_the_top_eV": -0.04, "rev-vdW-DF2_prefactor_over_the_top_at_300_°C_per_s": "1.3e+13", "log10_rate_constant_per_s": {"rev-vdW-DF2": [-15.7, -10.6, -7.0], "r²SCAN+rVV10": [-19.6, -13.9, -9.8], "optB88-vdW": [-16.0, -10.8, -7.2], "RPBE": [-16.1, -10.9, -7.3], "range": [3.9, 3.3, 2.8], "range_without_RPBE": [3.9, 3.3, 2.8]}}, "from_the_gas": {"about": "Of an ideal gas that is trapped at every collision, and then either leaves or takes this step, on 15 sites a nm².", "collisions_per_site_and_s_at_10_Pa": [4800.0, 4400.0, 4000.0], "log10_chance_per_collision": {"rev-vdW-DF2": [-13.8, -11.9, -10.6], "r²SCAN+rVV10": [-16.2, -13.9, -12.2], "optB88-vdW": [-13.0, -11.3, -10.0], "RPBE": [-23.5, -19.9, -17.4], "range": [10.5, 8.6, 7.4], "range_without_RPBE": [3.2, 2.6, 2.2]}}}, "in_rev-vdW-DF2": {"apart": {"SiBr3CH3*": "no bond to the slab", "SiBr3*": "Si to 1 Si", "CH3*": "C to 1 Si"}, "along_the_path": {"before": {"eV_against_the_top_on_the_structures_mesh": -1.48, "parting_C1–Si5_Å": 1.85, "bonded": "no bond to the slab"}, "top": {"eV_against_the_top_on_the_structures_mesh": 0.0, "parting_C1–Si5_Å": 2.33, "bonded": "C to 1 Si; Br to 1 Si"}, "after": {"eV_against_the_top_on_the_structures_mesh": -2.12, "parting_C1–Si5_Å": 4.07, "bonded": "C to 1 Si; Si to 1 Si; Br to 1 Si"}}, "at_the_top": {"bonds_to_the_slab_Å": {"C1–Si(s)": [2.36], "Br7–Si(s)": [2.58]}, "own_bonds_Å": {"C1–H2": 1.09, "C1–H3": 1.09, "C1–H4": 1.09, "C1–Si5": 2.33, "Si5–Br6": 2.29, "Si5–Br7": 2.49, "Si5–Br8": 2.3}, "bader_charge_e": -0.37, "bader_charges_e": {"C1": -0.36, "H2": 0.07, "H3": 0.06, "H4": 0.07, "Si5": 1.48, "Br6": -0.58, "Br7": -0.51, "Br8": -0.61}, "work_function_eV": {"clean": 4.63, "with_it": 4.83}, "largest_move_of_a_slab_atom_Å": 0.17, "wavenumbers_cm-1": "504i 18 22 26 34 47 54 85 96 116 179 218 231 259 331 383 741 881 991 1273 1322 2949 3131 3180", "structure_Å": "C1 0.00 0.00 2.18; H2 -0.16 0.97 2.65; H3 0.84 -0.12 1.49; H4 -0.66 -0.83 2.43; Si5 1.66 -0.75 3.64; Br6 1.90 -1.40 5.83; Br7 2.01 -2.96 2.56; Br8 3.58 0.37 3.03; Si(s) -1.04 0.39 0.10; Si(s) 2.11 -2.80 -0.02"}}, "notes": ["SiBr3CH3* is taken as it lands from the gas, with no full bond from its Si to the slab. A form with one may be much lower, and may be the one in which it lands on another face.", "In RPBE the reactant lies above the free molecule at this structure, so that method's rates here mean little."], "run_times": ["a search for a fragment's poses with the learned potential PET-MAD (92 atoms): 664 s on 16 vCPUs (AMD EPYC).", "a search for a step's saddles with the learned potential PET-MAD (92 atoms): 3,404 s on 16 vCPUs (AMD EPYC).", "rev-vdW-DF2 search for a saddle and its ends in our DFT code, with the learned potential PET-MAD choosing the steps, 2 runs (92 atoms): 838 to 1,230 s each on 16 vCPUs (AMD EPYC).", "rev-vdW-DF2 relaxation of a slab in our DFT code (84 atoms): 26 s on 16 vCPUs (AMD EPYC).", "rev-vdW-DF2 single point on a slab in our DFT code, with a search for lower electronic states, 3 runs (84 to 92 atoms): 15 to 298 s each on 16 vCPUs (AMD EPYC).", "r²SCAN+rVV10 single point on a slab in our DFT code, with a search for lower electronic states, 2 runs (84 to 92 atoms): 90 to 283 s each on 16 vCPUs (AMD EPYC, Intel Xeon).", "optB88-vdW single point on a slab in our DFT code, with a search for lower electronic states, 2 runs (84 to 92 atoms): 30 to 57 s each on 16 vCPUs (AMD EPYC, Intel Xeon).", "RPBE single point on a slab in our DFT code, with a search for lower electronic states, 2 runs (84 to 92 atoms): 33 to 39 s each on 16 vCPUs (AMD EPYC, Intel Xeon).", "searches for saddles and their ends with a learned potential, and not DFT (92 atoms): 33 s on one shared H100.", "rev-vdW-DF2 force constants of an adsorbate by finite differences in our DFT code, 2 runs (92 atoms): 338 to 574 s each on 16 vCPUs (AMD EPYC, Intel Xeon)."]}